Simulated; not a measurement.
{"formula": "MgPtO3", "space_group": "R3c", "property": "orbital make-up of the electronic states", "method": {"name": "r²SCAN, with Löwdin's projections of the states", "program": "our DFT code", "known_error": "In our tests on 61 crystals, our DFT code and VASP agreed within 0.05 eV on a centre and 1 point on a share nine times in ten, but another choice of orbitals often changes a share by 10 to 60% of itself, and typically moves a centre by 0.1 eV, or by 0.3 for an early metal's d and 0.7 for a metal's p."}, "notes": ["Our DFT code projects the states on free atoms' orbitals, made orthogonal by Löwdin's method, and our own script averages over energy, so counts and shares are approximate.", "A shell's centre is the mean energy of the middle 80% of its filled states, over all its element's atoms, and its marks are the means around their 10% and 90% points. Its count includes its share of the bonds, so a formally empty shell has one too.", "What a shell has below the lowest energy that is counted, as in the 2s bands of N, O and F, is left out, so its count can be short.", "Energies are from the valence-band top, and states are counted down to −12 eV. A shell may have gaps between its marks, so its centre is a mean and needn't be a level. Weight in a distant band can pull a mark far out, and the centre too.", "The shares of the highest filled and the lowest empty state are means over any states that are degenerate with them. Those within 0.3 eV can differ, since a flatter band nearby can outweigh that state.", "The rest of the states lies in shells that aren't named, such as most elements' outer s, or in no orbital, as between the atoms. Most metals' empty p shells aren't projected on, so their neighbours' counts and shares take in part of that weight.", "These states are calculated without spin–orbit coupling, which would split Pt 5d.", "The remaining notes are on the crystal's structure and ground state.", "In our tests on compounds of Rh, Ir, Pd, Pt or Au with oxygen or a halogen, the gap in r²SCAN was typically 30 to 50% narrower than HSE06's, which may itself be too wide."], "structure": {"cell": {"a": 5.149, "c": 13.722}, "sites": [["Mg", "6a", 0, 0, 0], ["Pt", "6a", 0, 0, 0.2027], ["O", "18b", 0.0348, 0.3631, 0.273]], "relaxed_in": "r²SCAN", "starting_structure": "a calculated one from the Open Quantum Materials Database"}, "values": {"filled_shells": {"Pt 5d": {"electrons_per_atom": 7.7, "centre_eV": -3.63, "lower_mark_eV": -6.9, "upper_mark_eV": -0.5}, "O 2p": {"electrons_per_atom": 5.1, "centre_eV": -3.55, "lower_mark_eV": -6.7, "upper_mark_eV": -0.8}}, "shares_within_0.3_eV_of_the_valence_band_top_percent": {"O 2p": 54, "Pt 5d": 43, "the rest": 3}, "shares_within_0.3_eV_of_the_conduction_band_bottom_percent": {"Pt 5d": 53, "O 2p": 37, "the rest": 10}, "shares_of_the_highest_filled_state_percent": {"O 2p": 59, "Pt 5d": 39, "the rest": 2}, "shares_of_the_lowest_empty_state_percent": {"Pt 5d": 55, "O 2p": 34, "the rest": 11}}, "ground_state": {"method": "r²SCAN", "program": "our DFT code", "energy_above_hull_meV_per_atom": 21, "magnetic_order": "none"}, "run_times": {"this_property": ["Our DFT code, r²SCAN single point with density of states (10 atoms, 6×6×6 k-mesh, 13×13×13 k-mesh for the density of states): 12 s on 16 vCPUs (AMD EPYC)."]}}